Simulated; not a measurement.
{"formula": "C6H18Cl2N6Pt", "space_group": "P2_1/c", "property": "refractive index and optical absorption", "method": {"name": "r²SCAN+rVV10 by independent particles, moved to HSE06's gap, without excitons, local fields, phonons or spin–orbit coupling", "program": "dft", "known_error": "In our tests on three crystals of molecules or rare-gas atoms the refractive index was 6 to 9% too high, partly because their relaxed cells are denser than the measured ones."}, "notes": ["If p, d or f levels of Pt form a band edge, spin–orbit coupling mixes them, which can brighten a weak or forbidden transition, though not one that parity forbids.", "If this gap lies between the filled and the empty d levels of Pt, excitations within that shell can absorb light far below it.", "The onsets rest on HSE06's gap, which is too narrow in such crystals, and leave out excitons, which lower a real edge and so take back much of that error, or reverse it. In our two tests, that gap lay 0.3 and 0.4 eV above the measured edge of absorption.", "The remaining notes are on the crystal's structure and ground state.", "In a crystal of molecules, the gap in r²SCAN+rVV10 was typically 35 to 45% narrower than by G₀W₀ in our tests."], "values": {"refractive_index_at_long_wavelengths": 1.73, "electronic_permittivity": 2.99, "refractive_index_at_589_nm": 1.76, "refractive_index_at_589_nm_by_polarisation": {"at 17° from a": 1.72, "along b": 1.74, "at 33° from c": 1.81}, "birefringence_at_long_wavelengths": 0.082, "birefringence_at_589_nm": 0.088, "abbe_number": 39, "onset_of_direct_absorption_at_1_per_μm_eV": 4.34, "onset_above_band_gap_eV": 0.06, "onset_of_direct_absorption_at_10_per_μm_eV": 5.87, "direct_absorption_at_589_nm_per_μm": 0, "efficiency_of_an_ideal_solar_cell_0.5_μm_thick_by_direct_absorption_percent": 0.0}, "structure": {"cell": {"a": 8.263, "b": 5.868, "c": 12.956, "beta": 105.84}, "sites": [["Pt", "2a", 0, 0, 0], ["C", "4e", 0.1918, 0.1512, 0.2201], ["C", "4e", 0.3347, 0.2357, 0.4065], ["C", "4e", 0.3989, 0.0427, 0.7579], ["N", "4e", 0.1172, 0.5246, 0.7575], ["N", "4e", 0.15, 0.1944, 0.1165], ["N", "4e", 0.3042, 0.2214, 0.7925], ["H", "4e", 0.0459, 0.6279, 0.7006], ["H", "4e", 0.1653, 0.5919, 0.8316], ["H", "4e", 0.1817, 0.1484, 0.596], ["H", "4e", 0.2162, 0.2137, 0.4272], ["H", "4e", 0.3271, 0.6156, 0.2391], ["H", "4e", 0.3975, 0.1171, 0.9505], ["H", "4e", 0.4132, 0.0846, 0.4319], ["H", "4e", 0.4346, 0.0957, 0.6863], ["H", "4e", 0.5135, 0.0128, 0.822], ["Cl", "4e", 0.2154, 0.7432, 0.0126]], "relaxed_in": "r²SCAN+rVV10", "starting_structure": "a measured one from the Crystallography Open Database"}, "ground_state": {"method": "r²SCAN+rVV10", "program": "dft", "energy_above_hull_meV_per_atom": 145, "magnetic_order": "none"}, "notes_on_the_results": {"notes": ["Every transition is moved up by 1.24 eV, which makes the least direct gap 4.33 eV, as in HSE06. The band gap in HSE06 is 4.28 eV, and without phonons nothing is absorbed between the two.", "The transition across r²SCAN+rVV10's least direct gap, at Γ, is forbidden or nearly so: its Kane energy 2|p|²/m is under 0.01 eV. The first transition at that point whose mean Kane energy is 1 eV or more lies 1.69 eV higher.", "The polarisations' onsets lie close together: their spread, from where one reaches 1 per μm to where all do, is 0.02 eV.", "Up to 11 eV, the mean ε₂, smoothed by 0.1 eV, has peaks of 2.4 at 6.1 eV, 7.6 at 7.5 eV and 3.4 at 8.2 eV."]}, "run_times": {"this_property": ["HSE06 single point with band energies (66 atoms, 12 k-points, bands at 7 k-points): 36 s on 16 vCPUs (Intel Xeon).", "r²SCAN+rVV10 single point with independent-particle optics (66 atoms, 36 k-points, 18-point k-mesh for the optics, 266 bands, k·p interpolation between the k-points): 44 s on 16 vCPUs (Intel Xeon).", "r²SCAN+rVV10 single point with independent-particle optics (66 atoms, 36 k-points, 1 k-point for the optics, 100 empty bands): 36 s on 16 vCPUs (Intel Xeon).", "Together these used 31 vCPU-minutes."]}}